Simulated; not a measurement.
{"formula": "BiTiNbO6", "space_group": "P1", "property": "Pockels effect", "method": {"name": "r²SCAN perturbation theory for χ⁽²⁾, the Raman tensors, the Born charges and the vibrations at Γ, in a clamped cell at 0 K and at low optical frequency", "program": "The DFT code, with our own scripts for combining those by Veithen, Gonze and Ghosez's formula", "known_error": "In our tests on ten bulk crystals with gaps over 1.5 eV in r²SCAN, a main entry was typically 16% from the measured one and 0.6 to 1.3 times it, but three or four times off against films of AlN and GaN, and other entries were rougher."}, "notes": ["r is in Voigt's notation, with x along a and y in the plane of a and b. Symmetry gives the entries that aren't listed, and all change sign in the inverted crystal.", "Each largest value is over all polarisations of the light and directions of the field. The field's sense, which isn't given, is the one that makes r positive, and its parts' signs follow that.", "A field E changes the refractive index n by −n³rE/2.", "The electrons' and the ions' parts are given for the six largest entries only.", "Where a cation has a lone pair, as Pb, Bi and Sn can, r²SCAN can greatly overstate the polar distortion, as it did in PbTiO₃ and Sn₂P₂S₆.", "The tests that give the known error had no compound of Bi.", "The values leave out spin–orbit coupling.", "The remaining notes are on the crystal's structure and ground state.", "With spin–orbit coupling a gap in r²SCAN is usually too narrow, so it needn't be nearer the real one than the gap without."], "values": {"largest_r_pm_per_V": 8.81, "largest_n3r_pm_per_V": 105, "largest_n3r_over_the_permittivity_along_the_field_pm_per_V": 3.39, "of_the_largest_r": {"light_polarised": "at θ = 59° from z and φ = −52° from x", "field": "at θ = 60° from z and φ = −77° from x", "electrons_part_pm_per_V": 0.65, "ions_part_pm_per_V": 8.16, "clamped_permittivity_along_the_field": 35.1, "vibrations_that_give_most": [{"frequency_cm-1": 128, "part_pm_per_V": 5.58, "kinetic_energy": "48% on Bi, 36% on O and 11% on Nb"}]}, "of_the_largest_n3r_over_the_permittivity": {"light_polarised": "at θ = 58° from z and φ = −47° from x", "field": "at θ = 64° from z and φ = −50° from x", "refractive_index": 2.286, "r_pm_per_V": 8.1, "electrons_part_pm_per_V": 0.79, "ions_part_pm_per_V": 7.31, "clamped_permittivity_along_the_field": 28.4, "vibrations_that_give_most": [{"frequency_cm-1": 128, "part_pm_per_V": 4.76, "kinetic_energy": "48% on Bi, 36% on O and 11% on Nb"}]}, "r_pm_per_V": {"r13": -3.86, "r42": -3.57, "r22": 3.13, "r23": -2.73, "r32": 2.38, "r63": 2.25, "r12": 2.23, "r51": -2.01, "r52": 1.99, "r62": -1.68, "r43": 1.38, "r53": 1.1, "r31": -1.03, "r61": 0.84, "r21": 0.47, "r33": -0.31, "r11": -0.1, "r41": -0.02}, "electrons_parts_pm_per_V": {"r13": -0.37, "r42": -0.24, "r22": 0.2, "r23": -0.25, "r32": 0.08, "r63": 0.2}, "ions_parts_pm_per_V": {"r13": -3.49, "r42": -3.33, "r22": 2.93, "r23": -2.48, "r32": 2.3, "r63": 2.05}, "refractive_indices_for_light_polarised": {"at θ = 67° from z and φ = −51° from x": 2.284, "at θ = 26° from z and φ = 97° from x": 2.341, "at θ = 78° from z and φ = −146° from x": 2.398}}, "structure": {"cell": {"a": 5.286, "b": 6.944, "c": 7.569, "alpha": 67.96, "beta": 69.97, "gamma": 81.75}, "sites": [["Bi", "1a", 0, 0, 0], ["Bi", "1a", 0.4645, 0.9902, 0.5027], ["Ti", "1a", 0.0103, 0.3565, 0.2367], ["Ti", "1a", 0.5243, 0.3655, 0.7208], ["Nb", "1a", 0.4336, 0.5996, 0.2819], ["Nb", "1a", 0.9295, 0.5887, 0.7968], ["O", "1a", 0.0111, 0.849, 0.7804], ["O", "1a", 0.1565, 0.6586, 0.1667], ["O", "1a", 0.1975, 0.3765, 0.9472], ["O", "1a", 0.2458, 0.5778, 0.5661], ["O", "1a", 0.2853, 0.2934, 0.3489], ["O", "1a", 0.4188, 0.1124, 0.739], ["O", "1a", 0.5664, 0.8641, 0.188], ["O", "1a", 0.6477, 0.6586, 0.6898], ["O", "1a", 0.7082, 0.4281, 0.4384], ["O", "1a", 0.7355, 0.5167, 0.0835], ["O", "1a", 0.7966, 0.2865, 0.8293], ["O", "1a", 0.8782, 0.0978, 0.3176]], "relaxed_in": "r²SCAN", "starting_structure": "a calculated one from the Materials Project"}, "ground_state": {"method": "r²SCAN", "program": "dft", "energy_above_hull_meV_per_atom": 10, "magnetic_order": "none"}, "notes_on_the_results": {"notes": ["The electrons' response keeps r²SCAN's own gap, which is about 2.9 eV on its k-mesh, though a mesh can miss the band edges. The cell is clamped, as above its acoustic resonances, so the part that a piezoelectric strain adds is left out.", "The product n³r is largest for about the same light and field as r.", "The remaining notes are on the crystal's structure and ground state.", "Without spin–orbit coupling, a wide gap in r²SCAN of an oxide of Bi is typically within about 10% of the measured edge of absorption."]}, "run_times": {"this_property": ["r²SCAN DFPT Raman tensors and χ⁽²⁾ with their ground state (18 atoms, 60 k-points, further k-points of its own for the field's response): 5.6 min on 16 vCPUs (Intel Xeon).", "r²SCAN DFPT Γ-point phonons, permittivity and Born charges with their ground state (18 atoms, 72 k-points, further k-points of its own for the field's response): 7 s on one H100 GPU.", "Together these used 89 vCPU-minutes and 7 s of an H100."]}}